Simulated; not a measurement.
{"formula": "Sc5PdPt4", "space_group": "P4/mmm", "property": "electric field gradients and quadrupole couplings", "method": {"name": "r²SCAN", "program": "our DFT code", "known_error": "In our tests on 74 crystals, 83 quadrupole couplings of various elements lay typically 10% from the measured ones, and within 25% four times in five, though small ones can be far off."}, "notes": ["The gradients are for atoms at rest. Vzz is the tensor's principal value of largest size. A coupling is the size of eQVzz/h, for the isotope's tabulated quadrupole moment Q (Stone, IAEA, INDC(NDS)-0833, 2021). A site's number counts its element's sites in the structure's order. The gradients are calculated with harder PAW data than usual, which can change the gradients at elements other than Pt by about a tenth.", "Spin–orbit coupling is left out, which can move the gradients at and beside Pt. In our tests it moved some heavy elements' by next to nothing, and Bi's in Bi₂Se₃ by over half."], "caution": "Some of these results are doubtful; see the notes after them.", "structure": {"cell": {"a": 3.29, "c": 16.4}, "sites": [["Sc", "1a", 0, 0, 0], ["Sc", "2g", 0, 0, 0.1994], ["Sc", "2g", 0, 0, 0.3983], ["Pd", "1d", 0.5, 0.5, 0.5], ["Pt", "2h", 0.5, 0.5, 0.0997], ["Pt", "2h", 0.5, 0.5, 0.2995]], "relaxed_in": "r²SCAN", "starting_structure": "a calculated one from the Alexandria database"}, "values": {"sites": {"Sc1": {"Vzz_1e21_V_per_m2": 0.17, "asymmetry": 0.0, "isotope": "45Sc", "quadrupole_coupling_size_MHz": 0.901, "highest_NQR_line_MHz": 0.193}, "Sc2": {"Vzz_1e21_V_per_m2": 0.16, "asymmetry": 0.0, "isotope": "45Sc", "quadrupole_coupling_size_MHz": 0.849, "highest_NQR_line_MHz": 0.182}, "Sc3": {"Vzz_1e21_V_per_m2": -0.11, "asymmetry": 0.0, "isotope": "45Sc", "quadrupole_coupling_size_MHz": 0.593, "highest_NQR_line_MHz": 0.127}, "Pd": {"Vzz_1e21_V_per_m2": null}}}, "ground_state": {"method": "r²SCAN", "program": "our DFT code", "energy_above_hull_meV_per_atom": 16, "magnetic_order": "none"}, "notes_on_the_results": {"notes": ["In 10²¹ V/m², Vzz comes out as −0.01 (asymmetry 0.00) at Pd. That isn't given as a value, since it changes much with the k-points.", "At Pt1, a coarser mesh of k-points changes the gradient by 20%.", "At Pt2, a coarser mesh of k-points changes the gradient by 6%.", "By Löwdin's projections, Pt1's d orbitals hold 9.05 electrons, and dxy + dx²−y² − (dxz + dyz)/2 − dz² is +0.01, with z along the axis of Vzz; Pt2's d orbitals hold 9.05 electrons, and dxy + dx²−y² − (dxz + dyz)/2 − dz² is +0.01, with z along the axis of Vzz. These counts move charge from anions to cations, so they compare only between sites with like neighbours, and to about 0.03 electron. A positive imbalance makes Vzz more positive, but uneven p orbitals, which aren't counted, often outweigh it.", "The gradient at Pt1 and Pt2 is what is left of large parts that cancel. In our repeats of gradients over 0.3 × 10²¹ V/m² that passed our other checks, our DFT code's and VASP's sizes differed by over a quarter at 3 of 36 sites of Pd and 12 of 55 of Pt.", "At Sc1, Sc2 and Sc3, a coarser mesh of k-points may change the gradient by up to a quarter, or by 0.04 × 10²¹ V/m² where it is small."]}, "run_times": {"this_property": ["Our DFT code, r²SCAN single point with electric field gradients (10 atoms, 2,352 k-points, 800 eV cutoff): 38 s on 16 vCPUs (AMD EPYC).", "Our DFT code, r²SCAN single point with electric field gradients (10 atoms, 1,024 k-points, 800 eV cutoff): 97 s on 4 vCPUs (AMD EPYC).", "Our DFT code, r²SCAN single point (10 atoms, 484 k-points): 21 s on 4 vCPUs (AMD EPYC).", "Together these used 18 vCPU-minutes."]}}